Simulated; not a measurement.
{"formula": "NiCo3As3S5", "space_group": "R3", "property": "band gap", "method": {"name": "HSE06, without phonons or spin–orbit coupling", "program": "dft", "known_error": "In our tests HSE06 and r²SCAN disagreed on which magnets are half-metals, as on Co₂MnSi and Co₂FeSi, and we have no test of one spin's gap against measurement."}, "notes": ["HSE06 exaggerates a metal's splitting of the spins, and can make a half-metal of one that really has no such gap, or no moments.", "The calculation keeps the crystal's symmetry, so it could miss a gap that needs orbitals or charges to order, or atoms to pair.", "The remaining notes are on the crystal's structure and ground state.", "r²SCAN can give a metal moments that are too large, or that the real one lacks, and can choose the wrong order."], "caution": "The crystal's structure or ground state is in some doubt; see the notes after the results.", "values": {"band_gap_eV": 0.0, "gap_of_one_spin_eV": 2.42, "sizes_of_the_largest_moments_within_atomic_spheres_μB": {"Co": 0.81, "Ni": 0.8, "As": 0.13, "S": 0.11}}, "structure": {"cell": {"a": 7.913, "c": 9.656}, "sites": [["Ni", "3a", 0, 0, 0], ["Co", "9b", 0.0002, 0.5059, 0.9922], ["As", "9b", 0.0077, 0.2554, 0.8657], ["S", "3a", 0, 0, 0.3794], ["S", "3a", 0, 0, 0.6049], ["S", "9b", 0.0875, 0.6779, 0.7895]], "relaxed_in": "r²SCAN", "starting_structure": "a calculated one, made by putting other elements into a structure from the Materials Project or the Crystallography Open Database and relaxing it with the learned potential PET-OMat"}, "ground_state": {"method": "r²SCAN", "program": "dft", "energy_above_hull_meV_per_atom": 52, "band_gap_eV": 0.0, "magnetic_order": "ferromagnetic"}, "notes_on_the_results": {"notes": ["It is a half-metal in HSE06: the minority spin has a gap of 2.42 eV, with the Fermi level about 1.0 eV above the gap's lower edge.", "In r²SCAN it is a half-metal too.", "The remaining notes are on the crystal's structure and ground state.", "The Ni ions lie on a symmetry axis and, by a rough count from the net moment, may have their d level partly filled, and no run started from a Jahn–Teller distortion that alternates from ion to ion. So r²SCAN could have missed a gap that needs such a distortion, or an order of the orbitals or charges."]}, "run_times": {"this_property": ["HSE06 single point with band energies, 2 runs (12 atoms, 108 k-points, bands at 9 k-points, spin-polarised): 83 s to 2.4 min each on 16 vCPUs (AMD EPYC).", "PBEsol+U single point, 4 runs (12 atoms, 3×3×3 k-mesh, spin-polarised): 8 to 21 s each on 4 vCPUs (AMD EPYC), summing to 57 s.", "PBEsol+U search for the lowest filling of the orbitals (12 atoms, 3×3×3 k-mesh, spin-polarised, light settings): 24 s on 4 vCPUs (AMD EPYC).", "PBEsol+U single point, 2 runs (12 atoms, 3×3×3 k-mesh, spin-polarised): 40 to 43 s each on 4 vCPUs (AMD EPYC).", "Together these used 71 vCPU-minutes."]}}